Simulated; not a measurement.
{"formula": "PbCeV2O8", "space_group": "I-4m2", "property": "refractive index and optical absorption", "method": {"name": "r²SCAN by independent particles, moved to HSE06's gap, without excitons, local fields, phonons or spin–orbit coupling", "program": "dft", "known_error": "In our tests on 54 crystals with direct gaps over 1.2 eV, it missed the refractive index measured below the gap by 3% on average, while Abbe numbers were about a quarter too high, and absorption near the edge was often only half the measured."}, "notes": ["The onsets share the error of HSE06's gap. In our three tests on gaps that end in an empty f level, HSE06 without spin–orbit coupling lay 0 to 1.1 eV above the measured optical gap.", "Coordinates of k are in the reciprocal axes of the conventional cell.", "The remaining notes are on the crystal's structure and ground state.", "With spin–orbit coupling a gap in r²SCAN is usually too narrow, so it needn't be nearer the real one than the gap without."], "caution": "Some of these results are doubtful; see the notes after them.", "values": {"refractive_index_at_long_wavelengths": 2.37, "electronic_permittivity": 5.61, "refractive_index_at_589_nm": 2.83, "refractive_index_at_589_nm_by_polarisation": {"across c": 2.77, "along c": 2.95}, "birefringence_at_long_wavelengths": 0.173, "birefringence_at_589_nm": 0.185, "abbe_number": null, "onset_of_direct_absorption_at_1_per_μm_eV": 1.86, "onset_above_band_gap_eV": 0.17, "onset_of_direct_absorption_at_10_per_μm_eV": 2.07, "direct_absorption_at_589_nm_per_μm": 11, "efficiency_of_an_ideal_solar_cell_0.5_μm_thick_by_direct_absorption_percent": 23.1}, "structure": {"cell": {"a": 7.376, "c": 6.433}, "sites": [["Pb", "2a", 0, 0, 0], ["Ce", "2c", 0, 0.5, 0.25], ["V", "2b", 0, 0, 0.5], ["V", "2d", 0, 0.5, 0.75], ["O", "8i", 0.1876, 0, 0.6583], ["O", "8i", 0.3287, 0, 0.0709]], "relaxed_in": "r²SCAN", "starting_structure": "a calculated one, made by putting other elements into a structure from the Materials Project or the Crystallography Open Database and relaxing it with the learned potential PET-OMat"}, "ground_state": {"method": "r²SCAN", "program": "dft", "energy_above_hull_meV_per_atom": 0, "magnetic_order": "none"}, "notes_on_the_results": {"notes": ["Every transition is moved up by 0.94 eV, which makes the least direct gap 1.75 eV, as in HSE06. The band gap in HSE06 is 1.70 eV, and without phonons nothing is absorbed between the two.", "The transition across r²SCAN's least direct gap, at the zone-boundary point k = (0.5, 0.5, 0.5), is forbidden or nearly so: its Kane energy 2|p|²/m is under 0.01 eV. No transition at that point up to 3.0 eV higher has a mean Kane energy of 1 eV.", "The polarisations' onsets lie close together: their spread, from where one reaches 1 per μm to where all do, is 0.04 eV.", "Up to 9 eV, the mean ε₂, smoothed by 0.1 eV, has 6 peaks, of which the lowest in energy and the most prominent are 3.8 at 2.3 eV, 3.9 at 4.4 eV, 5.5 at 5.5 eV and 6.4 at 8.7 eV.", "Light of 589 nm lies above the direct gap, so the index there is the real part of a complex one, which we haven't tested and which can change fast with the wavelength. The mean index doesn't rise from 656 nm to 486, where it is 2.87 and 2.09, so it has no Abbe number.", "Sunlight (AM1.5G) offers 22.5 mA/cm² above the band gap of 1.70 eV, of which a film 500 nm thick on a mirror, with no reflection at its front, absorbs 18.0. With only the radiative loss of a perfect absorber with that gap, a film's efficiency would be 23.1%. That is as uncertain as the absorption near the edge.", "The shift exceeds the gap that it corrects, so the strength of the absorption near the edge is uncertain. If p, d or f levels of Pb form a band edge, spin–orbit coupling mixes them, which can brighten a weak or forbidden transition, though not one that parity forbids. r²SCAN misplaces the f levels of Ce, so the transitions from or to them are unreliable.", "Spin–orbit coupling, which is left out, narrows the least direct gap by 0.19 eV, and may move the onsets by as much.", "The remaining notes are on the crystal's structure and ground state.", "At its size, the gap in r²SCAN is typically 20 to 40% too narrow, by our tests, and can be under half the real one."]}, "run_times": {"this_property": ["HSE06 single point with band energies (12 atoms, 5×5×5 k-mesh, bands at 5 k-points): 1.7 min on 16 vCPUs (Intel Xeon).", "r²SCAN single point with independent-particle optics (12 atoms, 192 k-points, 110 bands, k·p interpolation between the k-points): 44 s on 4 vCPUs (AMD EPYC).", "r²SCAN single point with independent-particle optics (12 atoms, 192 k-points, 1 k-point for the optics, 39 empty bands): 24 s on 4 vCPUs (AMD EPYC).", "Together these used 32 vCPU-minutes."]}}